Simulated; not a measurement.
{"formula": "InAl4Sb5", "space_group": "Imm2", "property": "point defect", "of": {"defect": "Sb vacancy", "site": ["Sb", "2b", 0, 0.5, 0.2244]}, "method": {"name": "r²SCAN+rVV10 supercell at one k-point, searched from several starting structures in PBEsol, corrected for its size, and set against HSE06's band edges", "program": "VASP 6.6.1, with our DFT code for the band edges and the permittivity, and pydefect 0.10.1 for the correction", "known_error": "Seven anion vacancies' levels were 0.6 eV from measured ones on average; formation energies were 0.5 eV off for Schottky and Frenkel pairs, nearly all in halides, and a like calculation of neutral oxygen vacancies was 0.8 eV off."}, "notes": ["The remaining notes are on the crystal's structure and ground state.", "The gap in r²SCAN+rVV10 is typically 20 to 30% too narrow, by our tests.", "With spin–orbit coupling a gap in r²SCAN+rVV10 is usually too narrow, so it needn't be nearer the real one than the gap without."], "caution": "Some of these results are doubtful; see the notes after them.", "structure": {"cell": {"a": 4.401, "b": 22.021, "c": 6.23}, "sites": [["In", "2a", 0, 0, 0], ["Al", "4d", 0, 0.2021, 0.0005], ["Al", "4d", 0, 0.3975, 0.9989], ["Sb", "2b", 0, 0.5, 0.2244], ["Sb", "4d", 0, 0.1053, 0.2564], ["Sb", "4d", 0, 0.3, 0.2548]], "relaxed_in": "r²SCAN+rVV10", "starting_structure": "a calculated one, made by putting other elements into a structure from the Materials Project or the Crystallography Open Database and relaxing it with the learned potential PET-OMat"}, "values": {"host_band_gap_eV": 1.6, "stable_charges": [1, -1, -2, -3], "further_charges_may_be_stable": true, "transition_levels": [{"charges": "+1/-1", "above_valence_band_eV": 0.56, "below_conduction_band_eV": 1.04}, {"charges": "-1/-2", "above_valence_band_eV": 1.28, "below_conduction_band_eV": 0.32}, {"charges": "-2/-3", "above_valence_band_eV": 1.29, "below_conduction_band_eV": 0.31}], "formation_energy_with_fermi_level_at_valence_band_top_eV": {"+3": 2.79, "+2": 2.73, "+1": 1.89, "0": 2.52, "-1": 3.02, "-2": 4.29, "-3": 5.58}, "formation_energy_with_fermi_level_in_mid_gap_eV": 2.21, "growth_for_these_energies": {"favours_the_defect": "most", "chemical_potentials_from_elements_at_0_K_eV": {"Sb": -0.41}, "in_equilibrium_with": ["elemental In", "solid AlSb from the Materials Project"]}, "opposite_growth": {"chemical_potentials_from_elements_at_0_K_eV": {"Sb": 0.0}, "in_equilibrium_with": ["elemental Sb"], "adds_to_formation_energy_eV": 0.41}, "unpaired_electrons": {"+1": 0, "-1": 0, "-2": 1, "-3": 0}, "capture_of_a_carrier": {"charge_before": 1, "captures": "electron", "zero_phonon_line_eV": 0.97, "relaxation_energy_eV": 0.24, "mean_phonon_energy_meV": 18, "huang_rhys_factor": 13.3, "classical_barrier_to_nonradiative_capture_eV": 0.56, "emission_peak_if_radiative_eV": 0.73, "emission_width_at_300_K_eV": 0.27}}, "ground_state": {"method": "r²SCAN+rVV10", "program": "our DFT code", "energy_above_hull_meV_per_atom": 3, "magnetic_order": "none"}, "notes_on_the_results": {"notes": ["Charges from +3 to −3 were calculated, in a supercell of 50 atoms whose images lie 10.8 Å apart. There, at one mean-value k-point, away from Γ, VASP relaxed 21 defect structures with PBEsol, and then, with r²SCAN+rVV10, the best at each charge that the defect held. A relaxation stops, often at its first step in the second functional, once it is predicted to gain under 4 meV more in the first or 8 meV in the second, and that gain is counted. One that runs out of steps may have up to 50 meV left. The size correction (after Kumagai and Oba) uses a static permittivity of 12.3. Of three sites it is on the one that is lowest at a charge of +3, by 0.28 and 0.55 eV in PBEsol. Its other charges were started only there, and on another site its levels may differ.", "Aligned by the mean electrostatic potential, HSE06's valence-band top lies 0.18 eV below r²SCAN+rVV10's, and its conduction-band bottom 0.15 eV above r²SCAN+rVV10's, whose gap is 1.27 eV with the supercell's settings. These values leave out spin–orbit coupling, which narrows the ground state's gap by 0.18 eV. Unless it is said below, a deep level stays put while those edges move, so its depth changes by that edge's shift.", "The level (+1/−1) takes more than one electron at once, but there the charge 0 lies 0.07 eV higher, so near that a negative U isn't shown.", "At a charge of +1, its 2 nearest Al (at first 2.66 Å away) move by 0.2 to 0.4 Å outwards, and its 2 nearest In (at first 2.79 Å away) move about 0.65 Å inwards. At a charge of −1, its 2 nearest Al (at first 2.66 Å away) move about 0.55 Å inwards, and its 2 nearest In (at first 2.79 Å away) move about 0.5 Å inwards. At a charge of −2, with one unpaired electron and 39% of the atoms' spin on two In and one Sb, its 2 nearest Al (at first 2.66 Å away) move about 0.7 Å inwards, and its 2 nearest In (at first 2.79 Å away) move about 0.65 Å inwards. At a charge of −3, its 2 nearest Al (at first 2.66 Å away) move about 0.75 Å inwards, and its 2 nearest In (at first 2.79 Å away) move about 0.75 Å inwards.", "These energies put the crystal 3 meV per atom above its competing phases of other formulas, which is within the functional's error, so it is taken as level with them, which narrows the chemical potentials' range or fixes them.", "At a charge of +1 the defect can capture an electron from the conduction-band bottom, which frees 0.97 eV. The atoms then move, by 5.5 amu^½ Å in mass-weighted distance, and give 0.24 eV to phonons, so the emission peaks at 0.73 eV. By the forces that set off that motion, the phonons' mean energy is 18 meV, and so the Huang–Rhys factor is 13. That makes the band 0.15 eV wide at half its height in the cold, and 0.27 eV at 300 K. The two states' parabolas cross 0.56 eV up, which is the classical barrier to capture without light. Any error in HSE06's gap passes into these energies. This capture is at the level (+1/0), 0.63 eV above the valence-band top and 0.97 eV below the conduction-band bottom. That isn't among the levels above, since the state at a charge of 0 misses being stable by 0.07 eV where it comes nearest. In that state, with one unpaired electron and 39% of the atoms' spin on two Al and one In, its 2 nearest Al (at first 2.66 Å away) move about 0.2 Å inwards, and its 2 nearest In (at first 2.79 Å away) move about 0.6 Å inwards. Stiff modes rule the phonons' mean energy, so the Huang–Rhys factor is a lower bound. In our tests in GaN, this method's emission peaks were 0.15 to 0.9 eV too low.", "Not every starting structure settled in the search for a distortion that traps a hole at a charge of −1, so a lower state at a charge of 0 may have been missed.", "At a charge of +2, where it isn't stable, the last carriers may be the band's own, which only so small a cell holds near the defect. The size correction reaches 1.7 eV, so the energy at a charge of −3 is less sure. The charge −2 is stable by only 0.01 eV, which is within this method's error, so it may not be stable at all."]}, "run_times": {"this_property": ["Our DFT code, r²SCAN single point, 2 runs (10 atoms): 10 s (25 k-points) and 25 s (120 k-points) on 4 vCPUs (Intel Xeon).", "Our DFT code, r²SCAN single point with band energies, 5 runs (10 atoms): from 6 s (25 k-points, bands at 7 k-points) to 62 s (25 k-points, bands at 63 k-points) on 4 vCPUs, summing to 1.8 min.", "Our DFT code, HSE06 single point with band energies (10 atoms, 64 k-points, bands at 3 k-points): 3.0 min on 16 vCPUs (AMD EPYC).", "Our DFT code, r²SCAN DFPT Γ-point phonons, permittivity and Born charges with their ground state (10 atoms, 80 k-points, 280-point k-mesh for the density and further k-points of its own for the field's response): 2.2 min on 16 vCPUs (AMD EPYC).", "pydefect, finite-size charge corrections, 25 runs: 2 to 3 s each on 4 vCPUs, summing to 56 s.", "Its runs, timed or not, include those on the perfect crystal, and any on an element, but not those behind its hull of competing phases."]}}